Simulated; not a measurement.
{"formula": "PbSn3Te4", "space_group": "Cmmm", "property": "quasiparticle band gap", "method": {"name": "G₀W₀ from HSE06, without phonons or spin–orbit coupling", "program": "dft", "known_error": "We have no test from so narrow a gap in HSE06, and in our tests on nine simple compounds of Tl, Pb or Bi, G₀W₀ from r²SCAN was 0.7 eV too wide on average without spin–orbit coupling."}, "notes": ["Those differ slightly, which adds to the error of any difference between the runs, and can by itself fail a check.", "Spin–orbit coupling on Pb, Sn and Te can narrow the gap by tenths of an eV or more where their p or d states form a band edge, above all a degenerate one.", "The DFT code gives the quasiparticle levels, and our own scripts extrapolate them in plane waves and k-points and interpolate them onto a denser mesh of k-points.", "Coordinates of k are in the reciprocal axes of the conventional cell."], "caution": "Some of these results are doubtful; see the notes after them.", "values": {"band_gap_eV": 0.31, "gap_type": "direct, or nearly so", "valence_top_at": "Γ", "conduction_bottom_at": "Γ", "least_direct_gap_eV": 0.31, "numerical_error_eV": 0.06, "quasiparticle_weight_at_valence_top": 0.77, "quasiparticle_weight_at_conduction_bottom": 0.77, "gap_between_the_same_states_in_HSE06_eV": 0.24, "gap_between_the_same_states_with_bare_exchange_eV": 3.3, "band_gap_with_spin_orbit_eV": null}, "structure": {"cell": {"a": 9.016, "b": 12.749, "c": 4.507}, "sites": [["Pb", "2a", 0, 0, 0], ["Sn", "2b", 0.5, 0, 0], ["Sn", "4f", 0.25, 0.25, 0.5], ["Te", "4h", 0.2554, 0, 0.5], ["Te", "4i", 0, 0.2526, 0]], "relaxed_in": "r²SCAN+rVV10", "starting_structure": "a calculated one from the Alexandria database"}, "ground_state": {"method": "r²SCAN+rVV10", "program": "dft", "energy_above_hull_meV_per_atom": 5, "band_gap_eV": 0.1, "band_gap_with_spin_orbit_eV": 0.0, "magnetic_order": "none"}, "notes_on_the_results": {"notes": ["Other k-points, in another valley or along a flat band, lie so near an edge in energy that whether the gap is direct is too close to tell. Taken at face value, the valence band is about as high at the zone-boundary point k = (0, 1, 0.5) as at Γ, and the conduction band is 0.04 eV higher at the zone-boundary point k = (0, 1, 0.5) than at Γ.", "On 45 k-points, with the screening and the empty bands cut off at 100 eV, G₀W₀'s gap is an unconverged 0.19 eV. Extrapolating the mesh, from 12 and 45 points, changes that by +0.03 eV. Extrapolating the basis, by runs with harder PAW files and cutoffs of up to 260 eV on a coarser mesh, and by a remainder that is fitted to higher cutoffs in small cells, changes it by +0.09 eV. The numerical error is about ±0.06 eV, mostly from the basis.", "A gap as narrow as HSE06's screens too strongly, and one step of GW from it is unreliable.", "The gap with spin–orbit coupling isn't given as a value. The coupling leaves r²SCAN with little or no gap. Adding its shifts all the same would leave 0.17 eV, which may be far out."]}, "run_times": {"this_property": ["G₀W₀@HSE06 quasiparticle energies with their ground state (8 atoms, 12 k-points, 648 bands, 100 eV screening cutoff): 75 s on 4 vCPUs (AMD EPYC).", "G₀W₀@HSE06 quasiparticle energies with their ground state (8 atoms, 45 k-points, 648 bands, 100 eV screening cutoff): 52 s on 16 vCPUs (AMD EPYC).", "G₀W₀@HSE06 quasiparticle energies with their ground state (8 atoms, 2 k-points, 648 bands, 100 eV screening cutoff): 7.1 min on 4 vCPUs (Intel Xeon).", "G₀W₀@HSE06 quasiparticle energies with their ground state, 3 runs (8 atoms, 2 k-points): from 3.2 min (709 bands, 105 eV screening cutoff) to 15 min (2,542 bands, 260 eV screening cutoff) on 16 vCPUs (AMD EPYC), summing to 25 min.", "r²SCAN+rVV10 single point with band energies, 2 runs (8 atoms, 96 k-points): 8 s (bands at 14 k-points) and 10 s (bands at 2 k-points) on 4 vCPUs (AMD EPYC).", "r²SCAN single point, 2 runs (8 atoms): 5 s (32 k-points) and 10 s (128 k-points) on 4 vCPUs (AMD EPYC).", "r²SCAN single point with band energies (8 atoms, 96 k-points, bands at 102 k-points): 9 s on 16 vCPUs (AMD EPYC).", "r²SCAN single point with band energies, 3 runs (8 atoms, 96 k-points): from 8 s (bands at 4 k-points) to 11 s (bands at 2 k-points) on 4 vCPUs (AMD EPYC), summing to 29 s.", "r²SCAN+SOC single point with band energies (8 atoms, 54 k-points, with a search for the band edges over many further k-points): 30 s on 16 vCPUs (AMD EPYC).", "Together these used 7.7 vCPU-hours."]}}